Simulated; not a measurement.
{"formula": "La2Ni3AlGe4", "space_group": "P-4m2", "property": "Bader charges", "method": {"name": "r²SCAN, with Bader's analysis of the density", "program": "our DFT code", "known_error": "In our tests on over 100 crystals, our DFT code's and VASP's mean charges of an element differed by 0.01 e in the median, and by about 0.3 e at most, in perchlorates, where our DFT code's match a calculation with all the electrons."}, "notes": ["Sites are numbered by element in the order of the structure's list, and are given only where an element's atoms differ by 0.05 e or more.", "A Bader charge is not an oxidation state: in a salt it's usually smaller, and in an alloy it also counts how the atoms share the space.", "Our own script averages the atoms' charges, and gives any maximum of the density on a bond between two like atoms of a non-metal or metalloid to those atoms.", "Electrons between the atoms, as in an electride, count as an atom's unless the density has a maximum there."], "values": {"mean_charges_e": {"La": 1.5, "Ni": -0.46, "Al": 1.61, "Ge": -0.81}, "charges_of_unlike_sites_e": {"Ni1": -0.38, "Ni2": -0.5, "Ge1": -0.26, "Ge2": -0.25, "Ge3": -1.37}, "mean_basin_volumes_Å3": {"La": 20.8, "Ni": 15.0, "Al": 8.9, "Ge": 20.4}}, "structure": {"cell": {"a": 4.166, "c": 10.186}, "sites": [["La", "2g", 0, 0.5, 0.2612], ["Ni", "1a", 0, 0, 0], ["Ni", "2g", 0, 0.5, 0.6181], ["Al", "1b", 0.5, 0.5, 0], ["Ge", "1c", 0.5, 0.5, 0.5], ["Ge", "1d", 0, 0, 0.5], ["Ge", "2g", 0, 0.5, 0.856]], "relaxed_in": "r²SCAN", "starting_structure": "a calculated one from the Alexandria database"}, "ground_state": {"method": "r²SCAN", "program": "our DFT code", "energy_above_hull_meV_per_atom": 71, "magnetic_order": "none"}, "run_times": {"this_property": ["Our DFT code, r²SCAN single point with Bader charges (10 atoms, 486 k-points): 53 s on 4 vCPUs (AMD EPYC)."]}}